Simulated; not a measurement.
{"formula": "Be2Br3Cl", "space_group": "Cm", "property": "relaxed structure and formation energy", "method": {"name": "r²SCAN+rVV10", "program": "dft", "known_error": "On crystals of molecules or chains in our tests, it missed measured formation enthalpies by 0.07 eV per atom and volumes by 3% on average. Its competing phases and elements may have used any of our builds. Put on one zero, their energies agreed within 0.13 meV per atom in nine of ten, but about one magnetic run in fifty ended in another state."}, "notes": ["A learned potential took the relaxation's first steps, and DFT finished it. No distortion of lower symmetry was looked for, except any that an order of spins or orbitals brings, so the crystal may be unstable against one.", "The hull is built from a list of measured and predicted phases of these elements, in the same method. Most of those were relaxed by a learned potential and then loosely by DFT, which in a few left the potential's cell as it was.", "A label such as Br1 counts that element's sites, in the structure's order.", "The formation energy is relative to hcp Be, solid Br₂ and Cl₂ molecules.", "Our list of phases has no other structure of this formula, so none was compared.", "The gap of a halide in r²SCAN+rVV10 is typically 25 to 35% too narrow, by our tests."], "structure": {"cell": {"a": 11.634, "b": 5.437, "c": 5.425, "beta": 117.94}, "sites": [["Be", "4b", 0, 0.2458, 0], ["Br", "2a", 0.1181, 0, 0.8902], ["Br", "2a", 0.3806, 0, 0.6641], ["Br", "2a", 0.6165, 0, 0.3391], ["Cl", "2a", 0.8956, 0, 0.0946]], "relaxed_in": "r²SCAN+rVV10", "before_relaxation": {"source": "a calculated one from the Open Quantum Materials Database", "space_group": "Cm", "cell": {"a": 12.515, "b": 5.494, "c": 5.94, "beta": 117.58}, "sites": [["Be", "4b", 0, 0.2457, 0], ["Br", "2a", 0.1116, 0, 0.9023], ["Br", "2a", 0.3894, 0, 0.6942], ["Br", "2a", 0.6047, 0, 0.3112], ["Cl", "2a", 0.9029, 0, 0.0843]]}}, "values": {"formation_energy_eV_per_atom": -1.273, "energy_above_hull_meV_per_atom": 7, "cohesive_energy_eV_per_atom": 3.53, "band_gap_eV": 6.03, "gap_is_direct": false, "least_direct_gap_eV": 6.18, "density_g_per_cm3": 3.21, "volume_Å3_per_atom": 25.26, "magnetic_order": "none", "dimensions_of_bonding": 1, "is_polar": true, "nearest_neighbours_Å": {"Be–Cl": 2.03, "Be–Br": 2.19}, "neighbours": {"Be": "1 Cl at 2.03 Å and 3 Br at 2.19 Å [BeClBr₃ tetrahedron, angles 101 to 114°]", "Br1": "2 Be at 2.19 Å (75° apart)", "Br2": "2 Be at 2.19 Å (78° apart)", "Br3": "2 Be at 2.19 Å (78° apart)", "Cl": "2 Be at 2.03 Å (83° apart)"}, "shortest_distances_of_other_pairs_Å": {"Be–Be": 2.67}, "lowest_mixture_of_other_formulas": [{"formula": "BeBr2", "space_group": "Ibam", "share_of_atoms": 0.75, "formation_energy_eV_per_atom": -1.137, "structure_is_from": "the Materials Project"}, {"formula": "BeCl2", "space_group": "I4_1/acd", "share_of_atoms": 0.25, "formation_energy_eV_per_atom": -1.707, "structure_is_from": "the Materials Project"}], "energy_above_that_mixture_meV_per_atom": 7}, "notes_on_the_results": {"notes": ["Through its 3 Br and 1 Cl, Be shares edges with 2 Be.", "The strongest bonds, judged by their lengths, form chains, and the shortest contact between those is Br–Br at 3.79 Å.", "No moments survive from a start with parallel spins.", "The band gap is indirect, from a point near k = (0.19, 0, −0.54) to Γ. The least direct gap lies at Γ. Here k is in the reciprocal axes of the conventional cell."]}, "run_times": {"relaxation_and_ground_state": ["The learned potential PET-MAD, first guess at the structure, which DFT may not use (6 atoms): 11 s on 4 vCPUs (Intel Xeon).", "r²SCAN+rVV10 single point (6 atoms, 60 k-points, spin-polarised): 13 s on 4 vCPUs (AMD EPYC).", "r²SCAN+rVV10 relaxation (6 atoms, 60 k-points, 8 steps): 19 s on 4 vCPUs (AMD EPYC).", "r²SCAN+rVV10 relaxation (6 atoms, 245 k-points, 2 steps): 8 s on 16 vCPUs (AMD EPYC).", "r²SCAN+rVV10 single point with band energies, 3 runs (6 atoms, 60 k-points): from 8 s (bands at 22 k-points) to 19 s (bands at 116 k-points) on 4 vCPUs, summing to 36 s.", "Together these used 7.4 vCPU-minutes."]}}